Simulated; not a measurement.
{"formula": "NaVSi2O6", "space_group": "C2/c", "property": "phonon spectrum", "method": {"name": "harmonic phonons by finite displacements in r²SCAN+U", "program": "The DFT code for the forces and phonopy 4.13 for the interpolation, with our own scripts for the force constants and sums", "known_error": "In our tests of r²SCAN on magnetic insulators, mostly with a U, the highest optical frequency at Γ, without any longitudinal shift, was typically 1% from the measured one and at worst 35% (17 crystals), and the entropy, which lacks the spins' part, up to 22% too low (4)."}, "notes": ["The force constants are from frozen waves at 6 distinct wavevectors, on a superlattice that is at least 10 Å across.", "The LO–TO splitting is from Born charges and ε∞ found by perturbation theory with PBEsol+U, on the crystal as relaxed in PBEsol+U, with a U of 2.4 eV on V, so the longitudinal modes and the highest frequency are less sure than the rest.", "The optical frequencies at Γ are without the shift of the longitudinal modes.", "The sums over the modes are given whether or not the crystal survives to each temperature, and leave out anharmonicity, thermal expansion and the spins' part.", "An instability between the calculated wavevectors could be missed, as could a weak one to a uniform strain.", "The Debye temperature is that of a Debye spectrum with the same mean frequency, and can lie far from the usual one, which rests on the sound waves.", "The dispersion's lines are in the reciprocal axes of the conventional cell, and run from Γ up to the wave that doubles the primitive cell. A point with * is interpolated, which is least sure for the lowest branches, and can make a real mode imaginary. At ζ = 0 the longitudinal modes have their shift for that direction.", "Wavevectors q are in the reciprocal axes of the conventional cell.", "The remaining notes are on the crystal's structure and ground state.", "In our tests on oxides, the gap in r²SCAN with a U missed measured ones by 0.5 eV on average, and was about as often too wide as too narrow.", "r²SCAN+U can choose the wrong magnetic order, or give one to a crystal that really has none."], "values": {"has_imaginary_modes": false, "highest_frequency_cm-1": 1149, "optical_frequencies_at_gamma_cm-1": [119, 131, 135, 158, 159, 183, 183, 203, 206, 223, 223, 229, 242, 258, 279, 282, 285, 294, 302, 312, 321, 322, 338, 354, 363, 384, 384, 386, 396, 397, 407, 472, 477, 481, 503, 503, 522, 546, 550, 551, 563, 637, 674, 733, 758, 870, 890, 901, 956, 960, 965, 975, 1001, 1008, 1028, 1039, 1045], "highest_longitudinal_frequency_at_gamma_cm-1": 1149, "frequencies_at_zone_boundary_cm-1": {"q = (1, 0, 0)": [76, 114, 130, 139, 142, 146, 160, 172, 196, 213, 214, 223, 227, 232, 243, 244, 263, 277, 282, 298, 303, 308, 320, 322, 328, 341, 362, 374, 380, 381, 390, 394, 419, 427, 449, 456, 473, 495, 501, 516, 526, 526, 545, 602, 669, 682, 745, 747, 866, 877, 914, 960, 962, 970, 995, 1000, 1018, 1038, 1061, 1143], "q = (1/2, 1/2, 0)": [86, 92, 111, 123, 144, 145, 150, 164, 168, 197, 198, 211, 226, 236, 240, 251, 257, 266, 278, 290, 301, 308, 309, 331, 334, 343, 362, 364, 378, 382, 394, 395, 412, 412, 459, 472, 486, 487, 514, 528, 531, 549, 551, 587, 650, 681, 741, 752, 871, 879, 942, 949, 960, 963, 981, 993, 1032, 1040, 1053, 1136], "q = (1/2, 1/2, 1/2)": [89, 122, 141, 145, 150, 168, 174, 182, 197, 210, 226, 227, 231, 240, 246, 257, 279, 282, 287, 292, 296, 312, 318, 322, 324, 326, 342, 351, 362, 384, 385, 388, 429, 434, 452, 457, 481, 485, 507, 514, 552, 557, 567, 578, 677, 679, 700, 701, 887, 895, 906, 920, 969, 977, 1016, 1018, 1046, 1048, 1061, 1076], "q = (0, 0, 1/2)": [105, 105, 125, 125, 157, 157, 165, 165, 207, 207, 214, 214, 233, 233, 240, 240, 269, 269, 293, 293, 298, 298, 315, 315, 328, 328, 349, 349, 361, 361, 407, 407, 430, 430, 450, 450, 493, 493, 505, 505, 555, 555, 587, 587, 683, 683, 695, 695, 894, 894, 922, 922, 977, 977, 994, 994, 1040, 1040, 1071, 1071], "q = (1, 0, 1/2)": [135, 135, 148, 148, 164, 164, 201, 201, 207, 207, 220, 220, 231, 231, 259, 259, 279, 279, 298, 298, 308, 308, 325, 325, 330, 330, 341, 341, 368, 368, 387, 387, 444, 444, 449, 449, 480, 480, 509, 509, 554, 554, 568, 568, 657, 657, 716, 716, 888, 888, 906, 906, 973, 973, 1031, 1031, 1052, 1052, 1070, 1070]}, "dispersion_cm-1": {"(ζ, 0, 0)": {"ζ = 0": [0, 0, 0, 119, 135, 137, 159, 159, 183, 183, 203, 206, 223, 223, 229, 243, 258, 279, 285, 291, 294, 312, 321, 322, 338, 338, 354, 363, 384, 384, 386, 396, 397, 437, 472, 478, 481, 503, 503, 522, 546, 551, 559, 563, 651, 674, 733, 758, 870, 890, 955, 956, 965, 973, 975, 1001, 1028, 1039, 1045, 1094], "ζ = 1/2*": [71, 83, 113, 130, 132, 148, 150, 157, 184, 192, 197, 221, 226, 229, 242, 251, 264, 269, 271, 285, 295, 308, 324, 328, 335, 354, 362, 369, 372, 378, 392, 394, 410, 435, 453, 475, 481, 500, 501, 514, 533, 545, 549, 581, 662, 681, 737, 755, 871, 878, 935, 959, 963, 971, 982, 1010, 1011, 1038, 1057, 1122], "ζ = 1": [76, 114, 130, 139, 142, 146, 160, 172, 196, 213, 214, 223, 227, 232, 243, 244, 263, 277, 282, 298, 303, 308, 320, 322, 328, 341, 362, 374, 380, 381, 390, 394, 419, 427, 449, 456, 473, 495, 501, 516, 526, 526, 545, 602, 669, 682, 745, 747, 866, 877, 914, 960, 962, 970, 995, 1000, 1018, 1038, 1061, 1143]}, "(0, ζ, 0)": {"ζ = 0": [0, 0, 0, 119, 131, 135, 158, 159, 183, 183, 203, 211, 223, 223, 242, 244, 258, 279, 282, 285, 295, 302, 312, 322, 322, 338, 354, 363, 384, 386, 386, 397, 407, 418, 472, 477, 502, 503, 513, 522, 550, 551, 563, 593, 637, 674, 734, 758, 870, 892, 901, 956, 960, 965, 975, 1008, 1028, 1030, 1045, 1149], "ζ = 1/2*": [63, 98, 125, 129, 139, 144, 153, 169, 182, 189, 201, 205, 222, 234, 237, 249, 259, 272, 280, 288, 304, 306, 312, 319, 334, 340, 359, 363, 383, 384, 393, 396, 408, 417, 459, 478, 485, 488, 516, 521, 532, 540, 548, 600, 655, 679, 741, 752, 868, 884, 905, 959, 962, 975, 978, 1003, 1025, 1044, 1045, 1145], "ζ = 1": [76, 114, 130, 139, 142, 146, 160, 172, 196, 213, 214, 223, 227, 232, 243, 244, 263, 277, 282, 298, 303, 308, 320, 322, 328, 341, 362, 374, 380, 381, 390, 394, 419, 427, 449, 456, 473, 495, 501, 516, 526, 526, 545, 602, 669, 682, 745, 747, 866, 877, 914, 960, 962, 970, 995, 1000, 1018, 1038, 1061, 1143]}, "(0, 0, ζ)": {"ζ = 0": [0, 0, 0, 119, 132, 135, 158, 159, 183, 183, 203, 206, 223, 223, 229, 246, 260, 279, 282, 285, 294, 305, 312, 321, 322, 338, 354, 363, 384, 384, 390, 396, 397, 414, 472, 481, 503, 503, 522, 546, 548, 551, 563, 577, 637, 674, 733, 758, 870, 890, 907, 956, 965, 975, 1000, 1001, 1028, 1039, 1045, 1076], "ζ = 1/4*": [65, 67, 121, 124, 137, 163, 172, 177, 190, 206, 206, 207, 215, 218, 226, 258, 260, 270, 272, 293, 297, 298, 301, 307, 325, 337, 350, 367, 373, 379, 397, 398, 409, 431, 445, 488, 489, 502, 525, 526, 540, 557, 564, 590, 643, 676, 722, 736, 880, 900, 903, 946, 971, 977, 997, 997, 1030, 1045, 1051, 1078], "ζ = 1/2": [105, 105, 125, 125, 157, 157, 165, 165, 207, 207, 214, 214, 233, 233, 240, 240, 269, 269, 293, 293, 298, 298, 315, 315, 328, 328, 349, 349, 361, 361, 407, 407, 430, 430, 450, 450, 493, 493, 505, 505, 555, 555, 587, 587, 683, 683, 695, 695, 894, 894, 922, 922, 977, 977, 994, 994, 1040, 1040, 1071, 1071]}}, "density_of_states": {"bin_width_cm-1": 100, "percent_of_modes": [2, 14, 19, 18, 10, 10, 4, 3, 3, 8, 8, 1]}, "mean_frequency_cm-1": 479, "mean_frequency_by_element_cm-1": {"Na": 204, "V": 302, "Si": 590, "O": 518}, "debye_temperature_of_the_mean_frequency_K": 919, "widest_gap_cm-1": 108, "branch_groups": [{"branches": 44, "range_cm-1": [0, 602], "kinetic_energy_percent": {"O": 59, "Si": 14, "Na": 14, "V": 13}}, {"branches": 4, "range_cm-1": [637, 758], "kinetic_energy_percent": {"Si": 55, "O": 43}}, {"branches": 12, "range_cm-1": [866, 1149], "kinetic_energy_percent": {"O": 71, "Si": 29}}], "zero_point_energy_meV_per_atom": 89.1, "vibrational_free_energy_meV_per_atom": {"50 K": 89, "100 K": 88, "200 K": 82, "298 K": 70, "600 K": 2, "1000 K": -141}, "vibrational_entropy_J_per_K_mol_atoms": {"50 K": 0.5, "100 K": 2.7, "200 K": 8.8, "298 K": 14.6, "600 K": 28.2, "1000 K": 39.8}, "isochoric_heat_capacity_J_per_K_mol_atoms": {"50 K": 1.4, "100 K": 5.5, "200 K": 12.4, "298 K": 16.5, "600 K": 21.8, "1000 K": 23.7}, "isochoric_specific_heat_at_298_K_J_per_g_K": 0.728, "mean_on_site_force_constant_N_per_m": {"Na": 63, "V": 327, "Si": 728, "O": 334}, "rms_displacement_along_one_axis_at_298_K_Å": {"Na": 0.108, "V": 0.06, "Si": 0.06, "O": 0.078}, "rms_displacement_along_one_axis_at_0_K_Å": {"Na": 0.064, "V": 0.037, "Si": 0.04, "O": 0.054}, "rms_displacement_by_axis_at_298_K_Å": {"Na": {"a": 0.131, "b": 0.091, "c": 0.11}, "V": {"a": 0.059, "b": 0.062, "c": 0.06}, "Si": {"a": 0.059, "b": 0.063, "c": 0.059}, "O": {"a": 0.076, "b": 0.081, "c": 0.078}}}, "measured": ["Measured: highest zone-centre phonon 1042 cm⁻¹ (powder, 295 K, Raman scattering)."], "structure": {"cell": {"a": 9.657, "b": 8.72, "c": 5.303, "beta": 106.69}, "sites": [["Na", "4e", 0, 0.199, 0.25], ["V", "4e", 0, 0.5935, 0.25], ["Si", "8f", 0.2078, 0.091, 0.7581], ["O", "8f", 0.1165, 0.4189, 0.1479], ["O", "8f", 0.1372, 0.2573, 0.6904], ["O", "8f", 0.1475, 0.01, 0.9852]], "relaxed_in": "r²SCAN+U (U = 1 eV on V)", "starting_structure": "a measured one from the Crystallography Open Database"}, "ground_state": {"method": "r²SCAN+U", "program": "dft", "energy_above_hull_meV_per_atom": 0, "magnetic_order": "antiferromagnetic"}, "notes_on_the_results": {"notes": ["The zone's boundary is listed only where a wave doubles the cell. The softest mode there has 54% of its kinetic energy on O, 22% on Na and 15% on Si. O moves furthest.", "The forces are those of its calculated antiferromagnetic order at 0 K."]}, "run_times": {"this_property": ["r²SCAN+U single point, 141 runs (spin-polarised): from 28 s (20 atoms, 128 k-points) to 2.0 min (40 atoms, 64 k-points) on 16 vCPUs, summing to 2.6 h.", "PBEsol+U single point, 4 runs (20 atoms, spin-polarised): from 13 s (30 k-points, light settings) to 19 s (45 k-points) on 4 vCPUs (AMD EPYC), summing to 62 s.", "PBEsol+U single point (20 atoms, 175 k-points, spin-polarised): 18 s on 16 vCPUs (AMD EPYC).", "PBEsol+U search for the lowest filling of the orbitals, 2 runs (20 atoms, 12 k-points, spin-polarised, light settings): 8 to 41 s each on 4 vCPUs (AMD EPYC).", "PBEsol+U relaxation (20 atoms, 45 k-points, spin-polarised, 5 steps): 14 s on 16 vCPUs (AMD EPYC).", "PBEsol+U single point with band energies, 2 runs (20 atoms, 175 k-points, spin-polarised): 29 s (bands at 43 k-points) and 33 s (bands at 107 k-points) on 16 vCPUs (AMD EPYC).", "PBEsol+U DFPT permittivity and Born charges with their ground state (20 atoms, 75 k-points, 144-point k-mesh for the field's response in a reduced basis, spin-polarised): 3.3 min on 16 vCPUs (AMD EPYC).", "phonopy, phonon spectrum and thermal properties from given force constants (20 atoms): 7 s on 4 vCPUs (AMD EPYC).", "phonopy, phonon density of states from given force constants (20 atoms): 3 s on 4 vCPUs (AMD EPYC).", "phonopy, phonon dispersion from given force constants (20 atoms): 2 s on 4 vCPUs (AMD EPYC).", "Together these used 43 vCPU-hours."]}}